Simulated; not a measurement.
{"formula": "Cs2YGaBr6", "space_group": "P2_1/c", "property": "band gap", "method": {"name": "HSE06, without phonons or spin–orbit coupling, but for the values that name the coupling", "program": "dft", "known_error": "In our tests on 31 oxides and halides of Zn, Cd, Ga, In, Ge, Sn or Sb, HSE06's gap was nearly always narrower than the measured one, by 0.55 eV on average."}, "notes": ["Coordinates of k are in the reciprocal axes of the conventional cell."], "structure": {"cell": {"a": 7.981, "b": 8.085, "c": 13.947, "beta": 124.41}, "sites": [["Cs", "4e", 0.2627, 0.0454, 0.7504], ["Y", "2a", 0, 0, 0], ["Ga", "2d", 0.5, 0, 0.5], ["Br", "4e", 0.1885, -0.0026, 0.2398], ["Br", "4e", 0.2179, 0.7169, 0.0221], ["Br", "4e", 0.311, 0.1971, 0.0281]], "relaxed_in": "r²SCAN+rVV10", "starting_structure": "a calculated one from the Alexandria database"}, "values": {"band_gap_eV": 3.97, "gap_type": "indirect, but nearly direct", "valence_top_at": "zone-boundary point k = (0, 0.5, 0.5)", "conduction_bottom_at": "zone-boundary point k = (0.5, 0, 0)", "least_direct_gap_eV": 3.99, "least_direct_gap_at": "zone-boundary point k = (0.5, 0, 0)", "band_gap_with_spin_orbit_eV": 3.95}, "ground_state": {"method": "r²SCAN+rVV10", "program": "dft", "energy_above_hull_meV_per_atom": 53, "band_gap_eV": 3.41, "magnetic_order": "none"}, "notes_on_the_results": {"notes": ["The gap with spin–orbit coupling is HSE06's, less the 0.02 eV that the coupling takes from the gap in r²SCAN on this structure."]}, "run_times": {"this_property": ["HSE06 single point with band energies (20 atoms, 8 k-points, bands at 6 k-points): 21 s on 32 vCPUs (Intel Xeon).", "r²SCAN single point (20 atoms, 18 k-points): 19 s on 4 vCPUs (Intel Xeon).", "r²SCAN single point (20 atoms, 60 k-points): 12 s on 16 vCPUs (Intel Xeon).", "r²SCAN single point with band energies, 2 runs (20 atoms, 18 k-points): 20 s (bands at 31 k-points) and 24 s (bands at 59 k-points) on 16 vCPUs (Intel Xeon).", "r²SCAN+SOC single point with band energies (20 atoms, 18 k-points, with a search for the band edges over many further k-points): 36 s on 16 vCPUs (Intel Xeon).", "Together these used 37 vCPU-minutes.", "Of these, the runs added for a study of the band edges with spin–orbit coupling (methods run: r²SCAN, r²SCAN+SOC) used 26 vCPU-minutes.", "A calculation may also rest on runs that weren't added for it."]}}